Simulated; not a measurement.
{"formula": "TiNiIrAl", "space_group": "F-43m", "property": "orbital make-up of the electronic states", "method": {"name": "r²SCAN, with Löwdin's projections of the states", "program": "our DFT code", "known_error": "In our tests on 61 crystals, our DFT code and VASP agreed within 0.05 eV on a centre and 1 point on a share nine times in ten, but another choice of orbitals often changes a share by 10 to 60% of itself, and typically moves a centre by 0.1 eV, or by 0.3 for an early metal's d and 0.7 for a metal's p."}, "notes": ["Our DFT code projects the states on free atoms' orbitals, made orthogonal by Löwdin's method, and our own script averages over energy, so counts and shares are approximate.", "A shell's centre is the mean energy of the middle 80% of its filled states, over all its element's atoms, and its marks are the means around their 10% and 90% points. Its count includes its share of the bonds, so a formally empty shell has one too.", "Energies are from the valence-band top, and states are counted down to −12 eV, or −17 for Ti 3d and Al 3p. A shell may have gaps between its marks, so its centre is a mean and needn't be a level. Weight in a distant band can pull a mark far out, and the centre too.", "The shares of the highest filled and the lowest empty state are means over any states that are degenerate with them. Those within 0.3 eV can differ, since a flatter band nearby can outweigh that state.", "The rest of the states lies in shells that aren't named, such as most elements' outer s, or in no orbital, as between the atoms. Most metals' empty p shells aren't projected on, so their neighbours' counts and shares take in part of that weight.", "These states are calculated without spin–orbit coupling, which would split Ir 5d.", "The remaining notes are on the crystal's structure and ground state.", "r²SCAN can choose the wrong magnetic order, or give one to a crystal that really has none."], "caution": "The crystal's structure or ground state is in some doubt; see the notes after the results.", "structure": {"cell": {"a": 6.001}, "sites": [["Ti", "4a", 0, 0, 0], ["Ni", "4c", 0.25, 0.25, 0.25], ["Ir", "4d", 0.75, 0.75, 0.75], ["Al", "4b", 0.5, 0.5, 0.5]], "relaxed_in": "r²SCAN", "starting_structure": "a calculated one from the Open Quantum Materials Database"}, "values": {"filled_shells": {"Ti 3d": {"electrons_per_atom": 2.9, "centre_eV": -2.8, "lower_mark_eV": -5.6, "upper_mark_eV": -0.4}, "Ni 3d": {"electrons_per_atom": 8.8, "centre_eV": -2.57, "lower_mark_eV": -4.2, "upper_mark_eV": -1.2}, "Ir 5d": {"electrons_per_atom": 8.1, "centre_eV": -3.66, "lower_mark_eV": -5.4, "upper_mark_eV": -1.8}, "Al 3p": {"electrons_per_atom": 2.6, "centre_eV": -4.0, "lower_mark_eV": -6.7, "upper_mark_eV": -0.9}}, "shares_within_0.3_eV_of_the_valence_band_top_percent": {"Ti 3d": 34, "Ni 3d": 22, "Ir 5d": 18, "Al 3p": 17, "the rest": 8}, "shares_within_0.3_eV_of_the_conduction_band_bottom_percent": {"Ni 3d": 39, "Ti 3d": 30, "Ir 5d": 16, "Al 3p": 9, "the rest": 6}, "shares_of_the_highest_filled_state_percent": {"Ti 3d": 59, "Ni 3d": 18, "Ir 5d": 8, "Al 3p": 7, "the rest": 7}, "shares_of_the_lowest_empty_state_percent": {"Ni 3d": 55, "Ti 3d": 22, "Ir 5d": 12, "Al 3p": 3, "the rest": 8}}, "ground_state": {"method": "r²SCAN", "program": "our DFT code", "energy_above_hull_meV_per_atom": 0, "magnetic_order": "antiferromagnetic"}, "notes_on_the_results": {"notes": ["The remaining notes are on the crystal's structure and ground state.", "Calculated moments can open a gap as narrow as this crystal's in one that is really a metal, as r²SCAN's do in TaSe₂, though a real gap may also be wider."]}, "run_times": {"this_property": ["Our DFT code, r²SCAN single point with density of states (8 atoms, 8×8×8 k-mesh, 15×15×15 k-mesh for the density of states, spin-polarised): 39 s on 16 vCPUs (AMD EPYC)."]}}